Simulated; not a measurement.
{"formula": "SmTe", "space_group": "Fm-3m", "property": "the gap in a hybrid made for molecules, with unscreened exchange at long range", "method": {"name": "a long-range corrected hybrid, starting from the crystal as relaxed in r²SCAN+U (U = 5 eV on Sm)", "program": "dft", "settings": {"hybrid": "LC-wPBE"}, "run_in": "LC-ωPBE", "as_run": ["The DFT code calculated the crystal as relaxed in r²SCAN+U, with no atom moved and in its magnetic order, in LC-ωPBE, which has no exact exchange at short range and 100% at long range, on PBE."], "in_general": "CAM-B3LYP (Yanai et al., 2004) and LC-ωPBE (Vydrov and Scuseria, 2006) lack a crystal's screening. Spin–orbit coupling and zero-point motion are left out. Allowing for those, in our tests CAM-B3LYP's gaps were 1 to 3 eV too wide in semiconductors and main-group oxides, and LC-ωPBE's 4 to 5, reaching 5 and 7 with partly filled d shells. CAM-B3LYP was within about 1 eV in alkali halides and alkaline-earth fluorides. The DFT code gives the levels and the moments. Our own scripts find the band edges, taking levels between the k-mesh's points from a like hybrid of shorter range.", "caveats": ["Spin–orbit coupling, which is left out, may narrow this gap. In our tests on 257 tellurides, pooled over methods from PBE and r²SCAN to hybrids and G₀W₀, it took 0.2 eV off the gap in the median, and up to 0.6.", "Its ground states have the 4f electrons of Sm in the valence, without multiplets, so a moment is a spin moment alone. The real Sm²⁺ ion has no moment in its ground state, since its orbital moment cancels its spin. So the magnetic order here isn't real, though in our tests with r²SCAN+U it moved the gap by 0.5 eV."]}, "notes": ["The DFT code calculated the crystal as relaxed in r²SCAN+U, with no atom moved and in its magnetic order, in LC-ωPBE, which has no exact exchange at short range and 100% at long range, on PBE."], "structure": {"cell": {"a": 6.65}, "sites": [["Sm", "4a", 0, 0, 0], ["Te", "4b", 0.5, 0.5, 0.5]], "relaxed_in": "r²SCAN+U (U = 5 eV on Sm)", "starting_structure": "a measured one from the Crystallography Open Database"}, "values": {"band_gap_by_LC-ωPBE_in_eV": 5.38}, "notes_on_the_results": {"notes": ["Band gap (LC-ωPBE): 5.38 eV, indirect. The least direct gap is 5.90 eV. That is in the zone of the magnetic cell, which is twice as large as the crystal's primitive cell and folds its bands. That is from a start with the d or f orbitals filled another way, which ends 968 meV per atom below the usual start, with no atom moved. Spin–orbit coupling, which is left out, may narrow this gap. In our tests on 257 tellurides, pooled over methods from PBE and r²SCAN to hybrids and G₀W₀, it took 0.2 eV off the gap in the median, and up to 0.6. r²SCAN+U's own gap is 1.04 eV, and its least direct gap is 1.49 eV.", "Moments in LC-ωPBE: Sm 5.93 (5.95 before) μB, with a net moment of 0.00 μB per formula unit."]}, "run_times": {"this_calculation": ["LC-ωPBE single point, 2 runs (4 atoms, 49 k-points, spin-polarised): 70 s to 2.2 min each on 16 vCPUs (Intel Xeon).", "The DFT code, double-range-separated hybrid single point with band energies, 2 runs (4 atoms, 49 k-points, bands at 3 k-points, spin-polarised): 39 s to 1.9 min each on 16 vCPUs.", "PBEsol+U single point, 2 runs (4 atoms, 25 k-points, spin-polarised): 2 s each on 4 vCPUs (AMD EPYC).", "PBEsol+U search for the lowest filling of the orbitals (4 atoms, 25 k-points, spin-polarised, light settings): 6 s on 4 vCPUs (AMD EPYC).", "Together these used 94 vCPU-minutes."]}}